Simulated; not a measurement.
{"formula": "RuRh2", "space_group": "C2/m", "property": "relaxed structure and formation energy", "method": {"name": "r²SCAN", "program": "dft", "known_error": "On alloys and other crystals with few anions or none in our tests, it missed measured formation enthalpies by 0.05 eV per atom and volumes by 1.5% on average. Its competing phases and elements may have used any of our builds. Put on one zero, their energies agreed within 0.13 meV per atom in nine of ten, but about one magnetic run in fifty ended in another state."}, "notes": ["A learned potential took the relaxation's first steps, and DFT finished it. No distortion of lower symmetry was looked for, except any that an order of spins or orbitals brings, so the crystal may be unstable against one.", "The hull is built from a list of measured and predicted phases of these elements, in the same method. Most of those were relaxed by a learned potential and then loosely by DFT, which in a few left the potential's cell as it was.", "In our tests the cohesive energies of 22 transition metals missed by 0.4 eV per atom on average, and a compound carries its elements' errors in proportion.", "The states at the Fermi level are averaged over about 0.1 eV.", "A label such as Rh1 counts that element's sites, in the structure's order.", "The formation energy is relative to hcp Ru and fcc Rh."], "structure": {"cell": {"a": 9.807, "b": 2.703, "c": 6.376, "beta": 104.13}, "sites": [["Ru", "4i", 0.1974, 0, 0.1376], ["Rh", "4i", 0.1414, 0, 0.5322], ["Rh", "4i", 0.4721, 0, 0.1899]], "relaxed_in": "r²SCAN", "before_relaxation": {"source": "a calculated one from the Alexandria database", "space_group": "C2/m", "cell": {"a": 9.946, "b": 2.722, "c": 6.441, "beta": 104.15}, "sites": [["Ru", "4i", 0.1972, 0, 0.1375], ["Rh", "4i", 0.1413, 0, 0.5313], ["Rh", "4i", 0.4717, 0, 0.1896]]}}, "values": {"formation_energy_eV_per_atom": 0.019, "energy_above_hull_meV_per_atom": 25, "cohesive_energy_eV_per_atom": 5.71, "band_gap_eV": 0.0, "states_at_fermi_level_per_eV_per_atom": 1.12, "unenhanced_sommerfeld_coefficient_mJ_per_K2_per_mol_of_atoms": 2.64, "density_g_per_cm3": 12.44, "volume_Å3_per_atom": 13.66, "magnetic_order": "none", "dimensions_of_bonding": 3, "is_polar": false, "nearest_neighbours_Å": {"Rh–Rh": 2.61, "Ru–Ru": 2.62}, "neighbours": {"Ru": "4 Ru (2 at 2.62 and 2 at 2.70 Å) and 8 Rh at 2.63 to 2.70 Å [anticuboctahedron]", "Rh1": "9 Rh at 2.64 to 2.75 Å and 3 Ru (2 at 2.67 and 1 at 2.70 Å) [anticuboctahedron]", "Rh2": "7 Rh at 2.61 to 2.75 Å and 5 Ru (1 at 2.63, 2 at 2.68 and 2 at 2.69 Å) [anticuboctahedron]"}, "lowest_mixture_of_other_formulas": [{"formula": "RuRh", "space_group": "P-3m1", "share_of_atoms": 0.571, "formation_energy_eV_per_atom": -0.008, "structure_is_from": "Alexandria"}, {"formula": "RuRh8", "space_group": "I4/mmm", "share_of_atoms": 0.429, "formation_energy_eV_per_atom": -0.002, "structure_is_from": "Alexandria"}], "energy_above_that_mixture_meV_per_atom": 25}, "notes_on_the_results": {"notes": ["Another structure of this formula, one from Alexandria in space group I4/mmm, lies 16 meV per atom below the crystal. That structure has a formation energy of 0.004 eV per atom and 13.6 Å³ per atom, and is listed with 3 atoms in its primitive cell. On its own mesh of k-points, that structure's gap is zero in r²SCAN.", "No lower state came from starting with parallel or opposed spins."]}, "run_times": {"relaxation_and_ground_state": ["The learned potential PET-MAD, first guess at the structure, which DFT may not use (6 atoms): 17 s on 4 vCPUs (Intel Xeon).", "r²SCAN single point, 16 runs (6 atoms): from 11 s (480 k-points, light settings) to 38 s (480 k-points, spin-polarised, light settings) on 4 vCPUs (Intel Xeon), summing to 6.7 min.", "r²SCAN single point, 2 runs (12 atoms, 240 k-points, spin-polarised, light settings): 12 to 17 s each on 16 vCPUs (Intel Xeon).", "r²SCAN relaxation, 2 runs (6 atoms): 10 s (480 k-points, 6 steps) and 16 s (1,152 k-points, 4 steps) on 16 vCPUs (Intel Xeon).", "r²SCAN single point with band energies (6 atoms, 576 k-points, bands at 776 k-points): 18 s on 16 vCPUs (Intel Xeon).", "Together these used 47 vCPU-minutes."]}}